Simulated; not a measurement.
{"formula": "SrNi2V2O8", "space_group": "I4_1cd", "property": "magnetic ground state among collinear orders", "method": {"name": "r²SCAN+U (U = 2.4 eV on Ni and 1 eV on V)", "program": "dft", "known_error": "On oxides and halides with a U in our tests, it told rightly whether a magnet has a net moment or is an antiferromagnet in 158 of 184, missed measured ordered moments by 0.3 μB on average, and gave an order to 10 of 11 that really have none. Its competing phases and elements may have used one too. Put on one zero, their energies agreed within 0.13 meV per atom in nine of ten, but about one magnetic run in fifty ended in another state."}, "notes": ["The moments are spins alone, and a site's is that within a sphere whose radius is about 0.4 of its atom's shortest bond.", "In our tests on oxides of divalent Mn or Ni, the gap in r²SCAN with a U was mostly too narrow, by up to 1.8 eV."], "caution": "Some of these results are doubtful; see the notes after them.", "structure": {"cell": {"a": 12.179, "c": 8.335}, "sites": [["Sr", "8a", 0, 0, 0], ["Ni", "16b", 0.1666, 0.17, 0.2809], ["V", "16b", 0.0797, 0.2592, 0.9097], ["O", "16b", 0.0037, 0.3521, 0.5035], ["O", "16b", 0.0015, 0.171, 0.3088], ["O", "16b", 0.1605, 0.3314, 0.7741], ["O", "16b", 0.1573, 0.1795, 0.0401]], "relaxed_in": "r²SCAN+U (U = 2.4 eV on Ni and 1 eV on V)", "starting_structure": "a measured one from the Crystallography Open Database"}, "values": {"magnetic_order": "antiferromagnetic", "kind_of_order_is_decided_in_this_method": true, "net_moment_μB_per_formula_unit": 0.0, "site_moments_μB": {"Ni": [1.68, -1.68]}, "list_of_orders": [{"order": "the ground state's order (spins opposed in all of the Ni–Ni pairs at 2.88 Å and none at 5.01 Å)", "energy_meV_per_magnetic_atom": -14.9}, {"order": "spins opposed in all of the Ni–Ni pairs at 2.88 Å and half at 5.01 Å", "energy_meV_per_magnetic_atom": -14.9}, {"order": "spins opposed in all of the Ni–Ni pairs at 2.88 Å and all at 5.01 Å", "energy_meV_per_magnetic_atom": -14.6}, {"order": "spins opposed in 3/4 of the Ni–Ni pairs at 2.88 Å and 1/4 at 5.01 Å", "energy_meV_per_magnetic_atom": -10.8}, {"order": "parallel spins", "energy_meV_per_magnetic_atom": 0}]}, "ground_state": {"method": "r²SCAN+U", "program": "dft", "energy_above_hull_meV_per_atom": 0}, "notes_on_the_results": {"notes": ["By their coarse meshes of k-points, the list's energies can be several meV off.", "Spins are opposed in all of the Ni–Ni pairs at 2.88 Å.", "This is the lowest state found from 32 collinear starts. The list's distances and energies, per Ni, are from rougher runs with fewer k-points, on the structure relaxed from parallel spins. With the full k-points, and relaxed only where that promised a gain, this state lies 14.9 meV per Ni below parallel spins. Relaxing this order promised next to no gain, so its structure is the one to which the parallel start relaxed. The list leaves out further states, from −10.7 up."]}}